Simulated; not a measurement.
{"formula": "Pd2ZnIn2", "space_group": "P-3m1", "property": "relaxed structure and formation energy", "method": {"name": "r²SCAN", "program": "dft", "known_error": "On alloys and other crystals with few anions or none in our tests, it missed measured formation enthalpies by 0.05 eV per atom and volumes by 1.5% on average. Its competing phases and elements may have used any of our builds. Put on one zero, their energies agreed within 0.13 meV per atom in nine of ten, but about one magnetic run in fifty ended in another state."}, "notes": ["A learned potential took the relaxation's first steps, and DFT finished it. No distortion of lower symmetry was looked for, except any that an order of spins or orbitals brings, so the crystal may be unstable against one.", "The hull is built from a list of measured and predicted phases of these elements, in the same method. Most of those were relaxed by a learned potential and then loosely by DFT, which in a few left the potential's cell as it was.", "In our tests the cohesive energies of 22 transition metals missed by 0.4 eV per atom on average, and a compound carries its elements' errors in proportion.", "The states at the Fermi level are averaged over about 0.1 eV.", "The formation energy is relative to fcc Pd (ferromagnetic in r²SCAN, unlike the real metal; the moments lower that metal by about 10 meV per Pd atom), hcp Zn and tetragonal In.", "Our list of phases has no other structure of this formula, so none was compared."], "structure": {"cell": {"a": 4.363, "c": 5.587}, "sites": [["Pd", "2d", "1/3", "2/3", 0.145], ["Zn", "1a", 0, 0, 0], ["In", "2d", "1/3", "2/3", 0.6488]], "relaxed_in": "r²SCAN", "before_relaxation": {"source": "a guess, made by putting other elements into a known structure and scaling its cell", "space_group": "P-3m1", "cell": {"a": 4.426, "c": 5.568}, "sites": [["Pd", "2d", "1/3", "2/3", 0.1533], ["Zn", "1a", 0, 0, 0], ["In", "2d", "1/3", "2/3", 0.651]]}}, "values": {"formation_energy_eV_per_atom": -0.525, "energy_above_hull_meV_per_atom": 15, "cohesive_energy_eV_per_atom": 3.42, "band_gap_eV": 0.0, "states_at_fermi_level_per_eV_per_atom": 0.29, "unenhanced_sommerfeld_coefficient_mJ_per_K2_per_mol_of_atoms": 0.68, "density_g_per_cm3": 9.16, "volume_Å3_per_atom": 18.42, "magnetic_order": "none", "dimensions_of_bonding": 3, "is_polar": false, "nearest_neighbours_Å": {"Pd–Zn": 2.65, "Pd–In": 2.77}, "neighbours": {"Pd": "3 Zn at 2.65 Å, 5 In (4 at 2.77 and 1 at 2.82 Å) and 3 Pd at 2.99 Å", "Zn": "6 Pd at 2.65 Å and 6 In at 3.19 Å", "In": "5 Pd (4 at 2.77 and 1 at 2.82 Å), 3 In at 3.02 Å and 3 Zn at 3.19 Å"}, "lowest_mixture_of_other_formulas": [{"formula": "Pd2In3", "space_group": "P-3m1", "share_of_atoms": 0.667, "formation_energy_eV_per_atom": -0.556, "structure_is_from": "the Materials Project"}, {"formula": "PdZn", "space_group": "P4/mmm", "share_of_atoms": 0.2, "formation_energy_eV_per_atom": -0.596, "structure_is_from": "the Materials Project"}, {"formula": "PdZn3", "space_group": "I4/mmm", "share_of_atoms": 0.133, "formation_energy_eV_per_atom": -0.376, "structure_is_from": "the Materials Project"}], "energy_above_that_mixture_meV_per_atom": 15}, "notes_on_the_results": {"notes": ["No lower state came from starting with parallel spins."]}, "run_times": {"relaxation_and_ground_state": ["The learned potential PET-MAD, first guess at the structure, which DFT may not use (5 atoms): 11 s on 4 vCPUs (AMD EPYC).", "r²SCAN single point, 5 runs (5 atoms): from 6 s (448 k-points, light settings) to 10 s (972 k-points) on 4 vCPUs (AMD EPYC), summing to 39 s.", "r²SCAN relaxation (5 atoms, 525 k-points, 6 steps): 10 s on 4 vCPUs (AMD EPYC).", "r²SCAN single point with band energies (5 atoms, 486 k-points, bands at 231 k-points): 10 s on 4 vCPUs (AMD EPYC).", "Together these used 4.7 vCPU-minutes."]}}